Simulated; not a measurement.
{"formula": "Tl3SbBr6", "space_group": "P2_1/c", "property": "orbital make-up of the electronic states", "method": {"name": "r²SCAN+rVV10, with Löwdin's projections of the states", "program": "our DFT code", "known_error": "In our tests on 61 crystals, our DFT code and VASP agreed within 0.05 eV on a centre and 1 point on a share nine times in ten, but another choice of orbitals often changes a share by 10 to 60% of itself, and typically moves a centre by 0.1 eV, or by 0.3 for an early metal's d and 0.7 for a metal's p."}, "notes": ["Our DFT code projects the states on free atoms' orbitals, made orthogonal by Löwdin's method, and our own script averages over energy, so counts and shares are approximate.", "A shell's centre is the mean energy of the middle 80% of its filled states, over all its element's atoms, and its marks are the means around their 10% and 90% points. Its count includes its share of the bonds, so a formally empty shell has one too.", "Energies are from the valence-band top, and states are counted down to −17 eV. A shell may have gaps between its marks, so its centre is a mean and needn't be a level. Weight in a distant band can pull a mark far out, and the centre too.", "The shares of the highest filled and the lowest empty state are means over any states that are degenerate with them. Those within 0.3 eV can differ, since a flatter band nearby can outweigh that state.", "The rest of the states lies in shells that aren't named, such as most elements' outer s, or in no orbital, as between the atoms.", "These states are calculated without spin–orbit coupling, which would split Br 4p, Sb 5p and Tl 6p.", "The remaining notes are on the crystal's structure and ground state.", "Without spin–orbit coupling, the gap in r²SCAN+rVV10 of a halide of Tl or Pb is typically about 10% too narrow.", "With spin–orbit coupling a gap in r²SCAN+rVV10 is usually too narrow, so it needn't be nearer the real one than the gap without."], "caution": "The crystal's structure or ground state is in some doubt; see the notes after the results.", "structure": {"cell": {"a": 7.249, "b": 8.61, "c": 12.73, "beta": 120.52}, "sites": [["Tl", "2a", 0, 0, 0], ["Tl", "4e", 0.1929, 0.1013, 0.7493], ["Sb", "2d", 0.5, 0, 0.5], ["Br", "4e", 0.1245, 0.1585, 0.4498], ["Br", "4e", 0.2897, 0.7116, 0.428], ["Br", "4e", 0.4141, 0.0591, 0.2627]], "relaxed_in": "r²SCAN+rVV10", "starting_structure": "a calculated one from the Open Quantum Materials Database"}, "values": {"filled_shells": {"Tl 6s": {"electrons_per_atom": 1.9, "centre_eV": -4.2, "lower_mark_eV": -5.6, "upper_mark_eV": -1.2}, "Tl 6p": {"electrons_per_atom": 0.8, "centre_eV": null, "lower_mark_eV": null, "upper_mark_eV": -1.9}, "Sb 5s": {"electrons_per_atom": 2.0, "centre_eV": -8.07, "lower_mark_eV": -11.8, "upper_mark_eV": -0.8}, "Sb 5p": {"electrons_per_atom": 2.1, "centre_eV": null, "lower_mark_eV": null, "upper_mark_eV": -3.4}, "Br 4p": {"electrons_per_atom": 5.3, "centre_eV": -2.46, "lower_mark_eV": -4.6, "upper_mark_eV": -1.2}}, "shares_within_0.3_eV_of_the_valence_band_top_percent": {"Br 4p": 66, "Tl 6s": 16, "Sb 5s": 14, "Tl 6p": 2, "Sb 5p": 1, "the rest": 1}, "shares_within_0.3_eV_of_the_conduction_band_bottom_percent": {"Sb 5p": 38, "Tl 6p": 36, "Br 4p": 14, "Tl 6s": 1, "the rest": 10}, "shares_of_the_highest_filled_state_percent": {"Br 4p": 68, "Tl 6s": 17, "Sb 5s": 14}, "shares_of_the_lowest_empty_state_percent": {"Tl 6p": 40, "Sb 5p": 36, "Br 4p": 12, "Tl 6s": 1, "the rest": 10}}, "ground_state": {"method": "r²SCAN+rVV10", "program": "our DFT code", "energy_above_hull_meV_per_atom": 19, "magnetic_order": "none"}, "notes_on_the_results": {"notes": ["Part of Tl 6p lies far down, among the s bands, which pull its lower mark down to −14.9 eV, and can pull its centre too, which comes out at −4.96 eV, so neither is given as a value.", "Part of Sb 5p lies far down, among the s bands, which pull its lower mark down to −12.9 eV, and can pull its centre too, which comes out at −4.90 eV, so neither is given as a value.", "The remaining notes are on the crystal's structure and ground state.", "Another structure of this formula, one built by analogy with a form of Tl₃BiCl₆, in space group P4_2/m, lies 18 meV per atom below the crystal."]}, "run_times": {"this_property": ["Our DFT code, r²SCAN+rVV10 single point with density of states (20 atoms, 36 k-points, 280-point k-mesh for the density of states): 36 s on 16 vCPUs (AMD EPYC)."]}}